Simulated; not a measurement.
{"formula": "BaAg2RuF8", "space_group": "P2/m", "property": "altermagnetism and spin splitting", "method": {"name": "r²SCAN", "program": "dft", "known_error": "Its classing of a given order agreed with a second analysis for all 137 antiferromagnets in our tests, so it is as sure as the calculated order and structure."}, "notes": ["These values belong to the calculated collinear order, which may well not be the real one, and another order would have others.", "In the calculated order, spins are opposed in all of the Ru–Ru pairs at 4.47 Å and in none at 5.52 Å. The real crystal's pattern can be another.", "The remaining notes are on the crystal's structure and ground state.", "r²SCAN can choose the wrong magnetic order, or give one to a crystal that really has none."], "caution": "The crystal's structure or ground state is in some doubt; see the notes after the results.", "values": {"is_altermagnet": false, "largest_spin_moment_within_a_sphere_μB": 1.15}, "structure": {"cell": {"a": 4.468, "b": 7.69, "c": 5.519, "beta": 95.63}, "sites": [["Ag", "2i", 0, 0.253, 0], ["Ba", "1g", 0.5, 0, 0.5], ["Ru", "1h", 0.5, 0.5, 0.5], ["F", "2m", 0.0216, 0, 0.7555], ["F", "2n", 0.1402, 0.5, 0.2875], ["F", "4o", 0.3828, 0.3112, 0.7094]], "relaxed_in": "r²SCAN", "starting_structure": "a calculated one from the Alexandria database"}, "ground_state": {"method": "r²SCAN", "program": "dft", "energy_above_hull_meV_per_atom": 63, "magnetic_order": "antiferromagnetic", "kind_of_order_is_decided_in_this_method": false}, "notes_on_the_results": {"notes": ["It isn't an altermagnet, since a translation takes one spin's atoms to the other's, which makes the two spins' bands the same at every k-point. None of the orders that were searched is one.", "The remaining notes are on the crystal's structure and ground state.", "The magnetic order is undecided, since the lowest states are too close to rank with confidence.", "The gap depends on the order: in r²SCAN and on the same k-points, another state, with a net moment of 2.0 μB per formula unit, has a gap that is 0.18 eV narrower.", "Without a U, the gap in r²SCAN of a compound with moments on an open d shell can be several times too narrow.", "The ground state leaves out spin–orbit coupling, which is strong on Ru, and can change or remove the moments, and with them the order and any gap."]}}